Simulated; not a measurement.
{"material": "P4mm BaTiO₃(100) on P6₃/mmc Co(10-10)", "what": "A dielectric film's permittivity, and the inverse capacitance of its ideal interface, calculated in r²SCAN+rVV10", "check_against_measurements": "The interface capacitance from this method failed its check against measurements, so it is only an ideal, abrupt interface's and shouldn't be taken for a real device's. On six measured capacitors it did worse than guessing, being about 60 m²/F too low for two of amorphous Al₂O₃, for which sapphire stood in, and from 7 too low to 9 too high for the others. The permittivities were far better than guessing, but also missed the bars that were set beforehand: the static one through a few crystals with soft modes, and the electronic one narrowly.", "cell": {"method": "Both lattices are from r²SCAN+rVV10 in VASP, and the electrode is strained to fit the film. This is the pair's smallest fit, whose faces needn't be those that would grow. The learned potential PET-MAD, with D3's dispersion, relaxed 32 placings and chose the endings and how the two lie. The potential has no spin, so it held the electrode rigid, with stand-ins for any Fe or Co. r²SCAN+rVV10 in our DFT code then relaxed the stack to 0.01 eV/Å, within any symmetry that it nearly had, and with the electrode's last 3 Å held where that potential left it. In DFT the electrode started as a ferromagnet. It wasn't searched for unstable modes, and nothing tests whether the two would react.", "film": {"bulk_lattice_lengths_A": [3.976, 3.976, 4.038], "atoms": 90, "thickness_between_outer_atoms_A": 22.1, "plane_at_the_interface_before_relaxing": "3 Ti and 6 O"}, "electrode": {"bulk_lattice_lengths_A": [2.466, 2.466, 4.003], "atoms": 50, "thickness_between_outer_atoms_A": 9.6, "plane_at_the_interface_before_relaxing": "5 Co", "strain_in_the_plane": "−0.7% and −1.8%"}, "shortest_distance_across": "1.90 Å, from the electrode's Co to the film's O"}, "with_frozen_ions": {"method": "r²SCAN+rVV10, with electrons and then holes drawn in by a charged sheet over the film. The ions are frozen.", "program": "our DFT code", "no_value": "The gate changed the filling of the film's own levels by more than our limit, which is 2% of the added carriers, with both electrons and holes. That says nothing of a real stack's leakage, since this functional's gaps are too narrow and the levels may belong to the film's cut faces."}, "bulk_crystal": {"method": "The dielectric response of the film's bulk crystal in r²SCAN+rVV10, along the film's normal, at 0 K and in a fixed cell", "program": "our DFT code", "known_error": "Against measurements, the electronic value was 5% too high on average (41 crystals). The static one was a median of 5% off (43), but up to 60% too high where a mode is soft, and over three times too high in rutile.", "why_null": "The crystal has an unstable mode at 0 K, and so no static permittivity.", "pressure_at_this_lattice_GPa": 0.0, "static_permittivity": null, "electronic_permittivity": 5.81}, "structure": {"about": "As relaxed above. The first 90 atoms are the film's.", "cell_in_the_plane_A": [[3.976, 0.0], [0.0, 12.114]], "symbols": "Ba O Ti O O Ba O Ti O O Ba O Ti O O Ba O Ti O O Ba O Ti O O Ba O Ti O O Ba O Ti O O Ba O Ti O O Ba O Ti O O Ba O Ti O O Ba O Ti O O Ba O Ti O O Ba O Ti O O Ba O Ti O O Ba O Ti O O Ba O Ti O O Ba O Ti O O Ba O Ti O O Co Co Co Co Co Co Co Co Co Co Co Co Co Co Co Co Co Co Co Co Co Co Co Co Co Co Co Co Co Co Co Co Co Co Co Co Co Co Co Co Co Co Co Co Co Co Co Co Co Co", "positions_A": "0.00 0.30 39.02; 1.99 2.29 39.06; 1.99 2.33 37.19; 1.99 4.30 37.15; 3.98 2.30 37.14; 0.00 0.31 35.12; 1.99 2.28 35.09; 1.99 2.39 33.17; 1.99 4.25 33.13; 0.00 2.27 33.12; 0.00 0.31 31.14; 1.99 2.27 31.12; 1.99 2.39 29.19; 1.99 4.24 29.14; 0.00 2.26 29.14; 0.00 0.30 27.17; 1.99 2.26 27.13; 1.99 2.39 25.20; 1.99 4.23 25.16; 0.00 2.26 25.16; 0.00 0.31 23.19; 1.99 2.26 23.15; 1.99 2.38 21.21; 1.99 4.23 21.17; 0.00 2.26 21.17; 3.98 0.29 19.22; 1.99 2.28 19.18; 1.99 2.28 17.22; 1.99 4.20 16.96; 0.00 2.25 17.27; 0.00 4.34 39.02; 1.99 6.33 39.06; 1.99 6.37 37.19; 1.99 8.34 37.15; 3.98 6.34 37.14; 0.00 4.34 35.12; 1.99 6.32 35.09; 1.99 6.43 33.18; 1.99 8.28 33.13; 0.00 6.31 33.12; 0.00 4.35 31.15; 1.99 6.30 31.11; 1.99 6.43 29.20; 1.99 8.27 29.15; 0.00 6.30 29.14; 0.00 4.34 27.17; 1.99 6.30 27.13; 1.99 6.42 25.23; 1.99 8.26 25.16; 0.00 6.29 25.15; 0.00 4.33 23.19; 1.99 6.28 23.14; 1.99 6.39 21.25; 1.99 8.24 21.18; 0.00 6.27 21.15; 3.98 4.32 19.18; 1.99 6.24 19.12; 1.99 6.49 17.23; 1.99 8.30 17.28; 0.00 6.27 17.10; 0.00 8.38 39.02; 1.99 10.37 39.06; 1.99 10.41 37.18; 1.99 12.38 37.15; 3.98 10.38 37.14; 0.00 8.39 35.12; 1.99 10.36 35.10; 1.99 10.47 33.16; 1.99 12.32 33.13; 0.00 10.35 33.13; 0.00 8.39 31.15; 1.99 10.34 31.13; 1.99 10.47 29.17; 1.99 12.31 29.15; 0.00 10.34 29.15; 0.00 8.39 27.17; 1.99 10.34 27.15; 1.99 10.46 25.19; 1.99 12.31 25.16; 0.00 10.33 25.17; 0.00 8.37 23.20; 1.99 10.33 23.18; 1.99 10.46 21.22; 1.99 12.31 21.19; 0.00 10.32 21.20; 3.98 8.37 19.25; 1.99 10.33 19.23; 1.99 10.43 17.27; 1.99 12.31 17.22; 0.00 10.29 17.29; 1.99 8.39 6.00; 0.00 7.18 6.72; 1.99 7.18 8.16; 0.00 5.97 8.89; 1.99 8.39 10.31; 0.00 7.18 11.08; 1.99 7.22 12.48; 0.00 5.93 13.26; 1.99 8.44 14.76; 0.00 7.17 15.27; 1.99 10.81 6.00; 0.00 9.60 6.72; 1.99 9.60 8.16; 0.00 8.39 8.89; 1.99 10.82 10.32; 0.00 9.59 11.05; 1.99 9.61 12.47; 0.00 8.41 13.27; 1.99 10.82 14.52; 0.00 9.70 15.48; 1.99 1.12 6.00; 0.00 12.03 6.72; 1.99 12.03 8.16; 0.00 10.81 8.89; 1.99 1.14 10.31; 0.00 12.03 11.04; 1.99 12.06 12.43; 0.00 10.82 13.20; 1.99 1.16 14.56; 0.00 12.05 15.24; 1.99 3.55 6.00; 0.00 2.33 6.72; 1.99 2.33 8.16; 0.00 1.12 8.89; 1.99 3.56 10.32; 0.00 2.35 11.06; 1.99 2.39 12.49; 0.00 1.14 13.17; 1.99 3.69 14.76; 0.00 2.31 15.36; 1.99 5.97 6.00; 0.00 4.76 6.72; 1.99 4.76 8.16; 0.00 3.55 8.89; 1.99 5.98 10.33; 0.00 4.75 11.08; 1.99 4.76 12.47; 0.00 3.53 13.33; 1.99 6.06 14.52; 0.00 4.79 15.62"}, "run_times": ["structure search with the learned potential PET-MAD and D3 (140 atoms): 243 s on 16 vCPUs (Intel Xeon).", "r²SCAN+rVV10 relaxation of the stack in our DFT code (140 atoms): 3,444 s on 32 vCPUs (AMD EPYC).", "r²SCAN+rVV10 gating of the stack with frozen ions in our DFT code, 2 runs (140 atoms): 3,205 to 3,621 s each on 32 vCPUs (AMD EPYC).", "r²SCAN+rVV10 dielectric response of the bulk crystal in our DFT code (5 atoms): 34 s on 16 vCPUs (AMD EPYC)."]}